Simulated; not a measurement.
{"formula": "Hf3Cu2Al4", "space_group": "C2/m", "property": "orbital make-up of the electronic states", "method": {"name": "r²SCAN, with Löwdin's projections of the states", "program": "our DFT code", "known_error": "In our tests on 61 crystals, our DFT code and VASP agreed within 0.05 eV on a centre and 1 point on a share nine times in ten, but another choice of orbitals often changes a share by 10 to 60% of itself, and typically moves a centre by 0.1 eV, or by 0.3 for an early metal's d and 0.7 for a metal's p."}, "notes": ["Our DFT code projects the states on free atoms' orbitals, made orthogonal by Löwdin's method, and our own script averages over energy, so counts and shares are approximate.", "A shell's centre is the mean energy of the middle 80% of its filled states, over all its element's atoms, and its marks are the means around their 10% and 90% points. Its count includes its share of the bonds, so a formally empty shell has one too.", "Energies are from the Fermi level, and states are counted down to −12 eV, or −17 for Hf 5d and Al 3p. A shell may have gaps between its marks, so its centre is a mean and needn't be a level. Weight in a distant band can pull a mark far out, and the centre too.", "Densities of states are of both spins, and are converged to about 5%, except beside narrow peaks and in dips. Those at the Fermi level are averaged over about 0.1 eV, so beside a steep edge they take in its tail.", "The rest of the states lies in shells that aren't named, such as most elements' outer s, or in no orbital, as between the atoms. Most metals' empty p shells aren't projected on, so their neighbours' counts and shares take in part of that weight.", "These states are calculated without spin–orbit coupling, which would split Hf 5d."], "structure": {"cell": {"a": 9.688, "b": 4.307, "c": 8.064, "beta": 117.06}, "sites": [["Hf", "2a", 0, 0, 0], ["Hf", "4i", 0.3405, 0, 0.328], ["Cu", "4i", 0.3796, 0, 0.7113], ["Al", "4i", 0.069, 0, 0.394], ["Al", "4i", 0.282, 0, 0.9387]], "relaxed_in": "r²SCAN", "starting_structure": "a calculated one from the Alexandria database"}, "values": {"filled_shells": {"Hf 5d": {"electrons_per_atom": 3.2, "centre_eV": -2.22, "lower_mark_eV": -5.6, "upper_mark_eV": -0.4}, "Cu 3d": {"electrons_per_atom": 9.7, "centre_eV": -3.5, "lower_mark_eV": -4.2, "upper_mark_eV": -2.5}, "Al 3p": {"electrons_per_atom": 2.4, "centre_eV": -3.09, "lower_mark_eV": -6.7, "upper_mark_eV": -0.8}}, "states_at_the_fermi_level_per_eV_per_atom": 0.4, "mean_states_per_eV_per_atom_in_ranges_from_the_fermi_level": {"−1.5 to 0 eV": 0.59, "−0.3 to 0 eV": 0.4, "0 to 0.3 eV": 0.38, "0 to 1.5 eV": 0.34}, "shares_at_the_fermi_level_percent": {"Hf 5d": 65, "Al 3p": 19, "Cu 3d": 8, "the rest": 8}, "states_at_the_fermi_level_per_eV_per_atom_of_its_element": {"Hf 5d": 0.79, "Cu 3d": 0.14, "Al 3p": 0.17}}, "ground_state": {"method": "r²SCAN", "program": "our DFT code", "energy_above_hull_meV_per_atom": 57, "magnetic_order": "none"}, "notes_on_the_results": {"notes": ["Within 1.5 eV of the Fermi level the density of states, per eV and atom and averaged over about 0.1 eV, is highest (0.75) at −0.65 eV. Within 1.5 eV of the Fermi level it is lowest (0.23) at +0.80 eV."]}, "run_times": {"this_property": ["Our DFT code, r²SCAN single point with density of states (9 atoms, 10×10×10 k-mesh, 18×18×18 k-mesh for the density of states): 82 s on 16 vCPUs (AMD EPYC)."]}}